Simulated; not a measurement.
{"series": "Core levels after a step on bare GaN(10-10): HY dissociates at a bond to H", "what_changes": "the molecule HY", "about": "These values are gathered from the members' own records, and the series may have further members that aren't given here. A pair of members is compared in the methods that have both. The methods disagree on it if two put it in opposite orders, each by more than any stated margin, and it's otherwise too close to tell if one is within that margin. Signs are counted likewise. A percentage is null where the mean size is within the margin. Agreement between methods doesn't show that they're right.", "quantities": [{"quantity": "shift from the substrate's own line, of a surface atom that the species has changed, in eV", "methods_and_checks": ["Plane-wave PAW DFT in VASP 6.6.1, as the difference of total energies with and without a core hole, corrected on a surface for the hole's periodic images. Each functional takes the same structure, which r²SCAN+rVV10 in our DFT code relaxed, mostly from a learned potential's proposal. Each element's binding energies are tied to one measured line, so the functionals' agreement on their size shows little, and it's their changes between members that test them. The runs have a frozen core, and on our test molecules r²SCAN's 2p shifts of Al, Si, P and S were on average 6 to 7% larger than all-electron PySCF's, by up to 0.6 eV, and some metals' were off by as large a share or more. A small shift whose initial- and final-state parts nearly cancel can be off by a larger one. A member with unlike atoms of an element gives the sort that its note names. Unless the quantity names an element, that atom can be of another element from one member to the next, as the one that binds comes first. Outside metals each face has its own zero, its vacuum level, so a change of binding energy between faces includes that of their potentials, and spectra wouldn't show it as it stands. Members can differ in their site and coverage, and their own records have the known errors."], "members": [{"member": "H₂", "note": "2p3/2 of surface Ga bonded to H and 3 N; its sort is unchecked against measurements", "r²SCAN": 0.28, "HSE06": 0.27, "PBEsol": 0.26}, {"member": "NH₃", "note": "2p3/2 of surface Ga bonded to 3 N, and to N of the species; the mean of 1 at 0.32 and 1 at 0.79 in r²SCAN; its sort is unchecked against measurements", "r²SCAN": 0.56, "HSE06": 0.63, "PBEsol": 0.52}, {"member": "N₂H₄", "note": "2p3/2 of surface Ga bonded to 3 N, and to N of the species; its sort is unchecked against measurements", "r²SCAN": 0.23, "HSE06": 0.27, "PBEsol": 0.22}], "agreement": {"margin": 0.1, "all methods": {"on_each_member's_sign": {"agree": 3, "disagree": 0}, "on_each_pair's_order": {"agree": 2, "disagree": 0, "too_close_to_tell": 1}}, "HSE06 against r²SCAN": {"on_each_member's_sign": {"agree": 3, "disagree": 0}, "on_each_pair's_order": {"agree": 2, "disagree": 0, "too_close_to_tell": 1}, "mean_difference": 0.0333, "mean_absolute_difference_as_percent_of_the_mean_size": 11.2, "mean_absolute_difference_in_changes_between_members_as_percent_of_their_mean_size": 24.2}, "PBEsol against r²SCAN": {"on_each_member's_sign": {"agree": 3, "disagree": 0}, "on_each_pair's_order": {"agree": 2, "disagree": 0, "too_close_to_tell": 1}, "mean_difference": -0.0233, "mean_absolute_difference_as_percent_of_the_mean_size": 6.5, "mean_absolute_difference_in_changes_between_members_as_percent_of_their_mean_size": 9.1}}}, {"quantity": "N 1s binding energy from the clean face's vacuum level, in eV", "methods_and_checks": ["Plane-wave PAW DFT in VASP 6.6.1, as the difference of total energies with and without a core hole, corrected on a surface for the hole's periodic images. Each functional takes the same structure, which r²SCAN+rVV10 in our DFT code relaxed, mostly from a learned potential's proposal. Each element's binding energies are tied to one measured line, so the functionals' agreement on their size shows little, and it's their changes between members that test them. The runs have a frozen core, and on our test molecules r²SCAN's 2p shifts of Al, Si, P and S were on average 6 to 7% larger than all-electron PySCF's, by up to 0.6 eV, and some metals' were off by as large a share or more. A small shift whose initial- and final-state parts nearly cancel can be off by a larger one. A member with unlike atoms of an element gives the sort that its note names. Unless the quantity names an element, that atom can be of another element from one member to the next, as the one that binds comes first. Outside metals each face has its own zero, its vacuum level, so a change of binding energy between faces includes that of their potentials, and spectra wouldn't show it as it stands. Members can differ in their site and coverage, and their own records have the known errors."], "members": [{"member": "NH₃", "note": "1s of N in NH2, bonded to 2 H, and to 2 Ga of the surface; its sort is unchecked against measurements", "r²SCAN": 403.62, "HSE06": 403.62, "PBEsol": 403.7}, {"member": "N₂H₄", "note": "1s of N in H3N2, bonded to 2 H and N, and to Ga of the surface; its sort is unchecked against measurements", "r²SCAN": 405.69, "HSE06": 405.69, "PBEsol": 405.75}], "agreement": {"margin": 0.1, "all methods": {"on_each_member's_sign": {"agree": 2, "disagree": 0}, "on_each_pair's_order": {"agree": 1, "disagree": 0}}, "HSE06 against r²SCAN": {"on_each_member's_sign": {"agree": 2, "disagree": 0}, "on_each_pair's_order": {"agree": 1, "disagree": 0}, "mean_difference": 0.0, "mean_absolute_difference_as_percent_of_the_mean_size": 0.0, "mean_absolute_difference_in_changes_between_members_as_percent_of_their_mean_size": 0.0}, "PBEsol against r²SCAN": {"on_each_member's_sign": {"agree": 2, "disagree": 0}, "on_each_pair's_order": {"agree": 1, "disagree": 0}, "mean_difference": 0.07, "mean_absolute_difference_as_percent_of_the_mean_size": 0.0, "mean_absolute_difference_in_changes_between_members_as_percent_of_their_mean_size": 1.0}}}]}